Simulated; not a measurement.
{"formula": "Sr2NiPd4Sn3", "space_group": "P-4m2", "property": "magnetic ground state among collinear orders", "method": {"name": "r²SCAN", "program": "dft", "known_error": "On metals of V to Ni other than oxides and halides in our tests, it told rightly whether a magnet has a net moment or is an antiferromagnet in 82 of 96, made strong magnets' net moments 14% too large on average, and gave moments to 13 of 22 that have no magnetic order. Its competing phases and elements may have used any of our builds. Put on one zero, their energies agreed within 0.13 meV per atom in nine of ten, but about one magnetic run in fifty ended in another state."}, "notes": ["The moments are spins alone, and a site's is that within a sphere whose radius is about 0.4 of its atom's shortest bond.", "A label such as Pd3 counts that element's sites, in the structure's order.", "The values with spin–orbit coupling rest on a further run, with no atom moved and the spins started along c. All the others leave it out.", "Plain r²SCAN's moments in the antiferromagnetic metals that we tested were about right where the measured ones are large, but 1 to 2 μB too high where those are about 2 μB or less. Plain r²SCAN also gives moments, small or large, to many metals that have no magnetic order."], "caution": "Some of these results are doubtful; see the notes after them.", "structure": {"cell": {"a": 4.519, "c": 10.788}, "sites": [["Sr", "2g", 0, 0.5, 0.2423], ["Ni", "1a", 0, 0, 0], ["Pd", "1c", 0.5, 0.5, 0.5], ["Pd", "1d", 0, 0, 0.5], ["Pd", "2g", 0, 0.5, 0.8753], ["Sn", "1b", 0.5, 0.5, 0], ["Sn", "2g", 0, 0.5, 0.6292]], "relaxed_in": "r²SCAN", "starting_structure": "a calculated one from the Alexandria database"}, "values": {"magnetic_order": "antiferromagnetic", "kind_of_order_is_decided_in_this_method": false, "net_moment_μB_per_formula_unit": 0.0, "site_moments_μB": {"Ni": [0.75, -0.75], "Pd3": [0.05, -0.05, 0.0]}, "with_spin_orbit": {"sizes_of_spin_moments_μB": {"Ni": 0.7}}, "without_it_on_the_same_k_points": {"sizes_of_spin_moments_μB": {"Ni": 0.71}}, "list_of_orders": [{"order": "the ground state's order (spins opposed in half of the Ni–Ni pairs at 4.53 Å and all at 10.74 Å)", "energy_meV_per_magnetic_atom": -20}, {"order": "spins opposed in none of the Ni–Ni pairs at 4.53 Å and all at 10.74 Å", "energy_meV_per_magnetic_atom": -8.5}, {"order": "spins opposed in half of the Ni–Ni pairs at 4.53 Å and none at 10.74 Å", "energy_meV_per_magnetic_atom": -6.1}, {"order": "spins opposed in all of the Ni–Ni pairs at 4.53 Å and none at 10.74 Å (0.5 μB on Ni)", "energy_meV_per_magnetic_atom": -1.9}, {"order": "parallel spins", "energy_meV_per_magnetic_atom": 0}]}, "ground_state": {"method": "r²SCAN", "program": "dft", "energy_above_hull_meV_per_atom": 90}, "notes_on_the_results": {"notes": ["By their coarse meshes of k-points, the list's energies can be several meV off.", "The magnetic order is undecided, since the lowest states are too close to rank with confidence. One of them has a net moment of 1.0 μB per formula unit, and the values are for another. Spins are opposed in half of the Ni–Ni pairs at 4.52 Å and in all at 6.39 Å. The spins form alternating (101) layers, 4.2 Å apart.", "This is the lowest state found from seven collinear starts. The list's distances and energies, per Ni, are from rougher runs with fewer k-points, on the structure to which parallel spins first relaxed. With the two compared states relaxed and with the full k-points, this state lies 2.9 meV per Ni below parallel spins. The list leaves out the state without moments, which lies at +1.1.", "Parallel spins gain 15.9 meV per Ni by a distortion that changes the crystal's symmetry, to which an opposed order led, and the comparison allows for that.", "In its magnetic order, a distortion strains the crystal by up to 0.4% and shifts atoms by up to 0.04 Å, which is averaged out in the structure that is given."]}}